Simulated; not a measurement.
{"formula": "Cd(N2H5)2(SO4)2", "space_group": "P-1", "property": "refractive index and optical absorption", "method": {"name": "r²SCAN+rVV10 by independent particles, moved to HSE06's gap, without excitons, local fields, phonons or spin–orbit coupling", "program": "dft", "known_error": "In our tests on 54 crystals with direct gaps over 1.2 eV, it missed the refractive index measured below the gap by 3% on average, while Abbe numbers were about a quarter too high, and absorption near the edge was often only half the measured."}, "notes": ["Local fields would lower the index and the absorption most for light polarised perpendicular to its chains.", "The onsets share the error of HSE06's gap. In our tests on 19 crystals other than halides to which it gave over 6 eV, HSE06 missed the measured gap, mostly an edge of absorption, by 0.65 eV on average, and was usually too narrow.", "The remaining notes are on the crystal's structure and ground state.", "The gap in r²SCAN+rVV10 is typically 20 to 30% too narrow, by our tests."], "caution": "The crystal's structure or ground state is in some doubt; see the notes after the results.", "structure": {"cell": {"a": 5.494, "b": 5.816, "c": 7.297, "alpha": 92.7, "beta": 103.32, "gamma": 99.73}, "sites": [["Cd", "1a", 0, 0, 0], ["N", "2i", 0.0792, 0.8178, 0.275], ["N", "2i", 0.2775, 0.6817, 0.2857], ["H", "2i", 0.08, 0.2954, 0.7113], ["H", "2i", 0.1368, 0.9282, 0.3962], ["H", "2i", 0.2332, 0.5628, 0.1694], ["H", "2i", 0.3029, 0.5975, 0.4096], ["H", "2i", 0.4439, 0.7973, 0.286], ["S", "2i", 0.3535, 0.731, 0.7774], ["O", "2i", 0.1523, 0.6935, 0.8852], ["O", "2i", 0.3091, 0.5236, 0.6391], ["O", "2i", 0.3346, 0.944, 0.6754], ["O", "2i", 0.3935, 0.2482, 0.0908]], "relaxed_in": "r²SCAN+rVV10", "starting_structure": "a measured one from the Crystallography Open Database"}, "values": {"refractive_index_at_long_wavelengths": 1.61, "electronic_permittivity": 2.6, "refractive_index_at_589_nm": 1.62, "refractive_index_at_589_nm_by_polarisation": {"at 26° from c": 1.62, "at 45° from a": 1.63, "at 43° from b": 1.63}, "birefringence_at_long_wavelengths": 0.014, "birefringence_at_589_nm": 0.015, "abbe_number": 78, "onset_of_direct_absorption_at_1_per_μm_eV": 7.03, "onset_above_band_gap_eV": 0.63, "onset_of_direct_absorption_at_10_per_μm_eV": 8.53, "direct_absorption_at_589_nm_per_μm": 0, "efficiency_of_an_ideal_solar_cell_0.5_μm_thick_by_direct_absorption_percent": 0.0}, "ground_state": {"method": "r²SCAN+rVV10", "program": "dft", "energy_above_hull_meV_per_atom": 98, "magnetic_order": "none"}, "notes_on_the_results": {"notes": ["Every transition is moved up by 1.31 eV, which makes the least direct gap 6.74 eV, as in HSE06. The band gap in HSE06 is 6.40 eV, and without phonons nothing is absorbed between the two.", "The transition across r²SCAN+rVV10's least direct gap, at Γ, is forbidden or nearly so: its Kane energy 2|p|²/m is under 0.01 eV. The first transition at that point whose mean Kane energy is 1 eV or more lies 1.77 eV higher.", "Some polarisation reaches 1 per μm at 6.92 eV, and at 7.28 eV all of them do, a spread of 0.36 eV. The first polarisation lies at 36° from b and the last at 52° from c, 76° apart.", "Up to 14 eV, the mean ε₂, smoothed, has peaks of 1.6 at 9.5 eV and 3.2 at 11.4 eV.", "The remaining notes are on the crystal's structure and ground state.", "Learned potentials relaxed some other structures of this formula and put them higher, and DFT didn't calculate them, so one may still be lower."]}, "run_times": {"this_property": ["HSE06 single point with band energies (25 atoms, 24 k-points, bands at 5 k-points): 23 s on 16 vCPUs (AMD EPYC).", "r²SCAN+rVV10 single point with independent-particle optics, 2 runs (25 atoms, 75 k-points): 13 s (1 k-point for the optics, 40 empty bands) and 1.8 min (58 empty bands) on 16 vCPUs (AMD EPYC).", "Together these used 38 vCPU-minutes."]}}